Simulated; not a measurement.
{"formula": "Y5Ag4Zn", "space_group": "P4/mmm", "property": "orbital make-up of the electronic states", "method": {"name": "r²SCAN, with Löwdin's projections of the states", "program": "our DFT code", "known_error": "In our tests on 61 crystals, our DFT code and VASP agreed within 0.05 eV on a centre and 1 point on a share nine times in ten, but another choice of orbitals often changes a share by 10 to 60% of itself, and typically moves a centre by 0.1 eV, or by 0.3 for an early metal's d and 0.7 for a metal's p."}, "notes": ["Our DFT code projects the states on free atoms' orbitals, made orthogonal by Löwdin's method, and our own script averages over energy, so counts and shares are approximate.", "A shell's centre is the mean energy of the middle 80% of its filled states, over all its element's atoms, and its marks are the means around their 10% and 90% points. Its count includes its share of the bonds, so a formally empty shell has one too.", "In our tests against measurement (in arXiv:1505.05245 and arXiv:2007.11150), r²SCAN put the d states of Zn and Cd 1.6 to 3.2 eV too high.", "Energies are from the Fermi level, and states are counted down to −12 eV, or −17 for Y 4d and Zn 3d. A shell may have gaps between its marks, so its centre is a mean and needn't be a level. Weight in a distant band can pull a mark far out, and the centre too.", "Densities of states are of both spins, and are converged to about 5%, except beside narrow peaks and in dips. Those at the Fermi level are averaged over about 0.1 eV, so beside a steep edge they take in its tail.", "The rest of the states lies in shells that aren't named, such as most elements' outer s, or in no orbital, as between the atoms. Most metals' empty p shells aren't projected on, so their neighbours' counts and shares take in part of that weight.", "The d shell of Y is wide enough to take in part of the neighbours' states, so its weight in the filled states and at the Fermi level can be too high."], "structure": {"cell": {"a": 3.61, "c": 18.093}, "sites": [["Y", "1a", 0, 0, 0], ["Y", "2g", 0, 0, 0.2014], ["Y", "2g", 0, 0, 0.4033], ["Ag", "2h", 0.5, 0.5, 0.1003], ["Ag", "2h", 0.5, 0.5, 0.3033], ["Zn", "1d", 0.5, 0.5, 0.5]], "relaxed_in": "r²SCAN", "starting_structure": "a calculated one from the Open Quantum Materials Database"}, "values": {"filled_shells": {"Y 4d": {"electrons_per_atom": 2.2, "centre_eV": -1.87, "lower_mark_eV": -5.2, "upper_mark_eV": -0.3}, "Ag 4d": {"electrons_per_atom": 9.7, "centre_eV": -5.25, "lower_mark_eV": -5.6, "upper_mark_eV": -4.8}, "Zn 3d": {"electrons_per_atom": 9.9, "centre_eV": -7.18, "lower_mark_eV": -7.3, "upper_mark_eV": -7.1}}, "states_at_the_fermi_level_per_eV_per_atom": 0.6, "mean_states_per_eV_per_atom_in_ranges_from_the_fermi_level": {"−1.5 to 0 eV": 0.61, "−0.3 to 0 eV": 0.58, "0 to 0.3 eV": 0.69, "0 to 1.5 eV": 0.81}, "shares_at_the_fermi_level_percent": {"Y 4d": 69, "Ag 4d": 4, "the rest": 27}, "states_at_the_fermi_level_per_eV_per_atom_of_its_element": {"Y 4d": 0.84, "Ag 4d": 0.054, "Zn 3d": 0.016}}, "ground_state": {"method": "r²SCAN", "program": "our DFT code", "energy_above_hull_meV_per_atom": 0, "magnetic_order": "none"}, "notes_on_the_results": {"notes": ["Within 1.5 eV of the Fermi level the density of states, per eV and atom and averaged over about 0.1 eV, is highest (1.66) at +0.60 eV. It stays above half of that from +0.33 to +0.78 eV. Within 1.5 eV of the Fermi level it is lowest (0.14) at +1.00 eV."]}, "run_times": {"this_property": ["Our DFT code, r²SCAN single point with density of states (10 atoms, 300 k-points, 1,296-point k-mesh for the density of states): 21 s on 16 vCPUs (AMD EPYC)."]}}